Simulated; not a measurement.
{"formula": "Pd8Al17Si4", "space_group": "I4_1/a", "property": "orbital make-up of the electronic states", "method": {"name": "r²SCAN, with Löwdin's projections of the states", "program": "our DFT code", "known_error": "In our tests on 61 crystals, our DFT code and VASP agreed within 0.05 eV on a centre and 1 point on a share nine times in ten, but another choice of orbitals often changes a share by 10 to 60% of itself, and typically moves a centre by 0.1 eV, or by 0.3 for an early metal's d and 0.7 for a metal's p."}, "notes": ["Our DFT code projects the states on free atoms' orbitals, made orthogonal by Löwdin's method, and our own script averages over energy, so counts and shares are approximate.", "A shell's centre is the mean energy of the middle 80% of its filled states, over all its element's atoms, and its marks are the means around their 10% and 90% points. Its count includes its share of the bonds, so a formally empty shell has one too.", "Energies are from the Fermi level, and states are counted down to −12 eV, or −17 for Al 3p and Si 3p. A shell may have gaps between its marks, so its centre is a mean and needn't be a level. Weight in a distant band can pull a mark far out, and the centre too.", "Densities of states are of both spins, and are converged to about 5%, except beside narrow peaks and in dips. Those at the Fermi level are averaged over about 0.1 eV, so beside a steep edge they take in its tail.", "The rest of the states lies in shells that aren't named, such as most elements' outer s, or in no orbital, as between the atoms. Most metals' empty p shells aren't projected on, so their neighbours' counts and shares take in part of that weight."], "values": {"filled_shells": {"Pd 4d": {"electrons_per_atom": 9.3, "centre_eV": -4.87, "lower_mark_eV": -6.5, "upper_mark_eV": -3.1}, "Al 3p": {"electrons_per_atom": 2.1, "centre_eV": -4.56, "lower_mark_eV": -9.0, "upper_mark_eV": -1.1}, "Si 3p": {"electrons_per_atom": 2.8, "centre_eV": -4.7, "lower_mark_eV": -9.1, "upper_mark_eV": -1.2}}, "states_at_the_fermi_level_per_eV_per_atom": 0.27, "mean_states_per_eV_per_atom_in_ranges_from_the_fermi_level": {"−1.5 to 0 eV": 0.26, "−0.3 to 0 eV": 0.3, "0 to 0.3 eV": 0.24, "0 to 1.5 eV": 0.33}, "shares_at_the_fermi_level_percent": {"Al 3p": 41, "Pd 4d": 15, "Si 3p": 11, "the rest": 32}, "states_at_the_fermi_level_per_eV_per_atom_of_its_element": {"Pd 4d": 0.15, "Al 3p": 0.19, "Si 3p": 0.22}}, "structure": {"origin_choice": 2, "cell": {"a": 12.854, "c": 10.752}, "sites": [["Pd", "16f", 0.0958, 0.1176, 0.9724], ["Pd", "16f", 0.0962, 0.458, 0.6666], ["Al", "4a", 0, 0.25, 0.125], ["Al", "16f", 0.0099, 0.4689, 0.1447], ["Al", "16f", 0.0714, 0.1533, 0.3484], ["Al", "16f", 0.0859, 0.4975, 0.4259], ["Al", "16f", 0.2099, 0.0284, 0.1525], ["Si", "16f", 0.0489, 0.167, 0.7358]], "relaxed_in": "r²SCAN", "starting_structure": "a calculated one from the Materials Project"}, "ground_state": {"method": "r²SCAN", "program": "our DFT code", "energy_above_hull_meV_per_atom": 107, "magnetic_order": "none"}, "notes_on_the_results": {"notes": ["Within 1.5 eV of the Fermi level the density of states, per eV and atom and averaged over about 0.1 eV, is highest (0.43) at +1.35 eV. Within 1.5 eV of the Fermi level it is lowest (0.18) at −0.60 eV."]}, "run_times": {"this_property": ["Our DFT code, r²SCAN single point with density of states (58 atoms, 5×5×5 k-mesh, 8×8×8 k-mesh for the density of states): 4.2 min on 16 vCPUs (AMD EPYC)."]}}